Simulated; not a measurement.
{"formula": "CoPtP", "space_group": "P4/nmm", "property": "electric field gradients and quadrupole couplings", "method": {"name": "r²SCAN", "program": "dft", "known_error": "In our tests on 74 crystals, 83 quadrupole couplings of various elements lay typically 10% from the measured ones, and within 25% four times in five, though small ones can be far off."}, "notes": ["The gradients are for atoms at rest. Vzz is the tensor's principal value of largest size. A coupling is the size of eQVzz/h, for the isotope's tabulated quadrupole moment Q (Stone, IAEA, INDC(NDS)-0833, 2021).", "Spin–orbit coupling is left out, which can move the gradients at and beside Pt. In our tests it moved some heavy elements' by next to nothing, and Bi's in Bi₂Se₃ by over half.", "The remaining notes are on the crystal's structure and ground state.", "r²SCAN puts the magnetic metals Cr, Fe and Co too low in energy beside many of their compounds, so one that has been made can seem unstable, most of all where that element is among its competing phases."], "caution": "Some of these results are doubtful; see the notes after them.", "values": {"sites": {"Co": {"Vzz_1e21_V_per_m2": -2.11, "asymmetry": 0.0, "Vzz_axis": "along c", "isotope": "59Co", "quadrupole_coupling_size_MHz": 21.4, "highest_NQR_line_MHz": 4.59}, "Pt": {"Vzz_1e21_V_per_m2": null}, "P": {"Vzz_1e21_V_per_m2": -1.65, "asymmetry": 0.0}}}, "structure": {"origin_choice": 2, "cell": {"a": 3.622, "c": 5.734}, "sites": [["Co", "2a", 0.75, 0.25, 0], ["Pt", "2c", 0.25, 0.25, 0.3867], ["P", "2c", 0.25, 0.25, 0.7826]], "relaxed_in": "r²SCAN", "starting_structure": "a calculated one from the Alexandria database"}, "ground_state": {"method": "r²SCAN", "program": "dft", "energy_above_hull_meV_per_atom": 50, "magnetic_order": "none"}, "notes_on_the_results": {"notes": ["In 10²¹ V/m², Vzz comes out as −6.03 (asymmetry 0.00) at Pt. That isn't given as a value, since it's what is left of large parts that cancel, on which our codes have disagreed.", "By Löwdin's projections, Co's d orbitals hold 8.08 electrons, and dxy + dx²−y² − (dxz + dyz)/2 − dz² is −0.14, with z along the axis of Vzz. These counts move charge from anions to cations, so they compare only between sites with like neighbours, and to about 0.03 electron. A positive imbalance makes Vzz more positive, but uneven p orbitals, which aren't counted, often outweigh it.", "At P, a coarser mesh of k-points may change the gradient by up to a quarter, or by 0.04 × 10²¹ V/m² where it is small."]}, "run_times": {"this_property": ["r²SCAN single point with electric field gradients (6 atoms, 5,120 k-points): 13 s on 16 vCPUs (AMD EPYC).", "r²SCAN single point with electric field gradients (6 atoms, 2,592 k-points): 22 s on 4 vCPUs (AMD EPYC).", "r²SCAN single point (6 atoms, 1,210 k-points): 18 s on 4 vCPUs (AMD EPYC).", "Together these used 6.1 vCPU-minutes."]}}